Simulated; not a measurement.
{"formula": "Sb2OF8", "space_group": "P2/c", "property": "Mössbauer parameters", "of": {"nucleus": "121Sb"}, "method": {"name": "r²SCAN+rVV10", "program": "dft", "known_error": "In our tests its isomer shifts missed 16 measured ones by 0.5 mm/s on average, and its quadrupole couplings missed 83 measured ones of various elements, three of them Sb's, by 10% in the median."}, "notes": ["The parameters are for atoms at rest. Velocities are for the γ ray of 37.13 keV. The coupling is eQVzz, for the ground level's tabulated quadrupole moment Q of −543 mb (Stone, IAEA, INDC(NDS)-0833, 2021). A site's number counts its element's sites in the structure's order.", "The isomer shift is against InSb, from the density at the nucleus by a straight line that is fitted to the measured shifts of 16 sites. In our tests that line put InSb itself at +0.47 mm/s, and not at zero. How well it ranks similar crystals hasn't been tested.", "Spin–orbit coupling is left out, which can move the gradients at and beside Sb. In our tests it moved some heavy elements' by next to nothing, and Bi's in Bi₂Se₃ by over half.", "Where the asymmetry is near 1, the signs and Vzz's axis say little.", "The remaining notes are on the crystal's structure and ground state.", "The gap of a halide in r²SCAN+rVV10 is typically 25 to 35% too narrow, by our tests."], "values": {"sites": {"Sb1": {"isomer_shift_mm_per_s": 8.53, "quadrupole_coupling_mm_per_s": -6.1, "Vzz_1e21_V_per_m2": 13.9, "asymmetry": 0.83, "Vzz_axis": "at 65° to its shortest bond (to O)"}, "Sb2": {"isomer_shift_mm_per_s": 9.65, "quadrupole_coupling_mm_per_s": -4.31, "Vzz_1e21_V_per_m2": 9.82, "asymmetry": 0.71, "Vzz_axis": "at 17° to its shortest bond (to F)"}}, "mean_isomer_shift_mm_per_s": 9.09}, "structure": {"cell": {"a": 8.006, "b": 4.954, "c": 15.788, "beta": 106.1}, "sites": [["Sb", "4g", 0.0156, 0.0565, 0.154], ["Sb", "4g", 0.4173, 0.2582, 0.625], ["O", "4g", 0.1901, 0.089, 0.6142], ["F", "2e", 0, 0.7732, 0.25], ["F", "2f", 0.5, 0.9056, 0.25], ["F", "4g", 0.0046, 0.4056, 0.3888], ["F", "4g", 0.156, 0.185, 0.275], ["F", "4g", 0.1726, 0.0878, 0.928], ["F", "4g", 0.3335, 0.4057, 0.5131], ["F", "4g", 0.3447, 0.448, 0.1811], ["F", "4g", 0.3567, 0.3942, 0.8488], ["F", "4g", 0.4914, 0.0682, 0.0892]], "relaxed_in": "r²SCAN+rVV10", "starting_structure": "a calculated one from the Alexandria database"}, "ground_state": {"method": "r²SCAN+rVV10", "program": "dft", "energy_above_hull_meV_per_atom": 60, "magnetic_order": "none"}, "notes_on_the_results": {"notes": ["By Löwdin's projections, Sb1's valence shell holds 0.93 s and 1.51 p electrons, of which the p orbital along the axis of Vzz holds 0.50 electrons, and the two across it 0.51 each on average; Sb2's valence shell holds 0.89 s and 1.49 p electrons, of which the p orbital along the axis of Vzz holds 0.49 electrons, and the two across it 0.50 each on average. These counts move charge from anions to cations, so they compare only between sites with like neighbours, and to about 0.03 electron. In our tests an imbalance of under 0.2 electron followed the gradient poorly. In a few test crystals an s electron was worth about −19 mm/s of shift, and a p electron +1."]}, "run_times": {"this_property": ["r²SCAN+rVV10 single point with electric field gradients (44 atoms, 64 k-points): 20 s on 16 vCPUs (Intel Xeon).", "r²SCAN+rVV10 single point (44 atoms, 64 k-points): 65 s on 16 vCPUs (Intel Xeon).", "Together these used 23 vCPU-minutes."]}}